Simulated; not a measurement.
{"formula": "TaNi2Rh", "space_group": "Amm2", "property": "electric field gradients and quadrupole couplings", "method": {"name": "r²SCAN", "program": "our DFT code", "known_error": "In our tests on 74 crystals, 83 quadrupole couplings of various elements lay typically 10% from the measured ones, and within 25% four times in five, though small ones can be far off."}, "notes": ["The gradients are for atoms at rest. Vzz is the tensor's principal value of largest size. A coupling is the size of eQVzz/h, for the isotope's tabulated quadrupole moment Q (Stone, IAEA, INDC(NDS)-0833, 2021). A site's number counts its element's sites in the structure's order.", "Spin–orbit coupling is left out, which can move the gradients at and beside Ta. In our tests it moved some heavy elements' by next to nothing, and Bi's in Bi₂Se₃ by over half."], "caution": "Some of these results are doubtful; see the notes after them.", "values": {"sites": {"Ta1": {"Vzz_1e21_V_per_m2": -14.0, "asymmetry": 0.75, "isotope": "181Ta", "quadrupole_coupling_size_MHz": 1074, "highest_NQR_line_MHz": 216}, "Ta2": {"Vzz_1e21_V_per_m2": -2.85, "asymmetry": 0.46, "isotope": "181Ta", "quadrupole_coupling_size_MHz": 219, "highest_NQR_line_MHz": 45.8}, "Ni1": {"Vzz_1e21_V_per_m2": -2.97, "asymmetry": 0.15, "Vzz_axis": "along a", "isotope": "61Ni", "quadrupole_coupling_size_MHz": 11.6, "highest_NQR_line_MHz": 5.84}, "Ni2": {"Vzz_1e21_V_per_m2": -1.19, "asymmetry": 0.81, "Vzz_axis": "along c", "isotope": "61Ni", "quadrupole_coupling_size_MHz": 4.65, "highest_NQR_line_MHz": 2.57}, "Ni3": {"Vzz_1e21_V_per_m2": -2.8, "asymmetry": 0.56, "Vzz_axis": "along a", "isotope": "61Ni", "quadrupole_coupling_size_MHz": 11.0, "highest_NQR_line_MHz": 5.76}, "Rh": {"Vzz_1e21_V_per_m2": 7.29, "asymmetry": 0.07}}}, "structure": {"cell": {"a": 4.243, "b": 5.354, "c": 9.075}, "sites": [["Ta", "2a", 0, 0, 0], ["Ta", "2b", 0.5, 0, 0.3305], ["Ni", "2a", 0, 0, 0.5023], ["Ni", "2b", 0.5, 0, 0.8297], ["Ni", "4d", 0, 0.2395, 0.7534], ["Rh", "4e", 0.5, 0.2417, 0.5861]], "relaxed_in": "r²SCAN", "starting_structure": "a calculated one, made by putting other elements into a structure from the Materials Project or the Crystallography Open Database and relaxing it with the learned potential PET-OMat"}, "ground_state": {"method": "r²SCAN", "program": "our DFT code", "energy_above_hull_meV_per_atom": 8, "magnetic_order": "none"}, "notes_on_the_results": {"notes": ["By Löwdin's projections, Ni1's d orbitals hold 8.82 electrons, and dxy + dx²−y² − (dxz + dyz)/2 − dz² is +0.02, with z along the axis of Vzz; Ni2's d orbitals hold 8.81 electrons, and dxy + dx²−y² − (dxz + dyz)/2 − dz² is 0.00, with z along the axis of Vzz; Ni3's d orbitals hold 8.83 electrons, and dxy + dx²−y² − (dxz + dyz)/2 − dz² is +0.01, with z along the axis of Vzz. These counts move charge from anions to cations, so they compare only between sites with like neighbours, and to about 0.03 electron. A positive imbalance makes Vzz more positive, but uneven p orbitals, which aren't counted, often outweigh it.", "The gradient at Ni1, Ni2 and Ni3 is less sure than the known error says. In our repeats of gradients over 0.3 × 10²¹ V/m² that passed our other checks, our DFT code's and VASP's sizes differed by over a quarter at 17 of 48 sites of Ni and 12 of 44 of Ir, against 4% of all others.", "At Ta1, Ta2 and Rh, a coarser mesh of k-points may change the gradient by up to a quarter, or by 0.04 × 10²¹ V/m² where it is small.", "Where the asymmetry is near 1, Vzz's sign and axis say little."]}, "run_times": {"this_property": ["Our DFT code, r²SCAN single point with electric field gradients, 2 runs (8 atoms): 31 s (1,872 k-points) and 34 s (4,096 k-points) on 16 vCPUs (AMD EPYC).", "Our DFT code, r²SCAN single point (8 atoms, 864 k-points): 72 s on 4 vCPUs (AMD EPYC).", "Together these used 22 vCPU-minutes."]}}